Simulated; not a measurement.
{"fragment": "CH3CCH3", "formula": "C3H6", "face": "C54-TiSi₂(111)", "about": "Part of a network of reactions for the thermal atomic layer deposition of TiSi2 on itself. The slab was cut from the crystal at rev-vdW-DF2's lattice (a = 4.805, b = 8.267, c = 8.541 Å), and is 6.9 Å thick, with its lowest 42% of atoms held and Si outermost. In rev-vdW-DF2 it had the lowest surface energy of 26 endings of 9 low-index faces that aren't polar, each in its smallest cell, at chemical potentials midway between those of the film's equilibria with its two neighbouring solids. In rev-vdW-DF2's tests of this slab with Cl, CO and an adatom, a finer k-mesh than the energies' moved an energy of adsorption by up to 0.01 eV (1.1%), a wider cell (where the site was the same) by 0.006 eV (0.5%), and more held layers by 0.04 eV (3.5%), where the percentages are of those energies' mean size. The film is taken to be this form of the crystal, though it may grow in another, or be amorphous.", "method": "Plane-wave PAW DFT. rev-vdW-DF2 made the structures and vibrations, from starts that learned potentials proposed, and r²SCAN+rVV10, optB88-vdW and RPBE are single points on those structures. optB88-vdW is close kin to rev-vdW-DF2, so their agreement shows little, and RPBE has no dispersion, so it binds large fragments too weakly. A star marks what is adsorbed. Each fragment is alone in its cell on a clean face, where a film that grows is crowded and rough. Energies are electronic, with no zero-point energy unless they say so. The slab is Ti24Si48, with its lowest 30 atoms held, in a cell of 1.36 nm² by 22.5 Å, with a dipole correction. Its k-mesh is 2×2 shifted for structures and 3×3 for energies, which are extrapolated from a Gaussian smearing of 0.2 eV. Each energy had a search for lower electronic states. rev-vdW-DF2's also tested for a magnet, and the other methods have spin only where it found one. Free molecules and solids were relaxed in rev-vdW-DF2 too, in cells and meshes of their own, and each method has one cutoff for them and the slab. Atoms count as bonded within 1.22 times the sum of their covalent radii plus 0.1 Å, and hollows of different stacking aren't told apart. Wavenumbers are with the slab held still, so by the reduced mass the stretch of a bond to one of its atoms is too low, by up to about half where that atom is much the lighter.", "search": "The learned potential PET-MAD relaxed 112 starts, which were made by docking it at random sites. It then tried 64 changes to the lowest. Another learned potential relaxed 144 more starts. DFT relaxed 2 of the proposed structures.", "known_errors": ["Against 9 binding energies of H, O and small molecules on Ru, Rh and Ir, derived from measurements, the mean absolute error was 0.33 eV (29% of the mean size) in rev-vdW-DF2, 0.49 (43%) in r²SCAN+rVV10, 0.33 (29%) in optB88-vdW and 0.29 (25%) in RPBE. In rev-vdW-DF2, all of them were too strong. RPBE's error is mostly that of NH₃ and two alkanes, which it binds too weakly or not at all. In rev-vdW-DF2, 7 differences between them of over 0.2 eV (0.61 on average) were 25% off, and 100% had the right sign. So rev-vdW-DF2 missed our pass mark (0.2 eV and 25%, with differences under 50% off and 85% right in sign). Trends between faces are barely tested. No measured case had a halogen, a precursor or a large ligand, or was on Mo or a compound.", "A random 75 early fragments were searched again, about three times as hard and from another seed. In rev-vdW-DF2 that found a state over 0.1 eV lower (3% of a mean formation energy) in 6 of them, by at most 0.8 eV. The larger ones among them had had about 50 to 65 starts on PET-MAD, where later ones have 112."], "formation_energy_eV": {"reaction": "3 CH4(g) → CH3CCH3* + 3 H2(g)", "rev-vdW-DF2": 2.28, "r²SCAN+rVV10": 2.56, "optB88-vdW": 2.26, "RPBE": 3.32, "range": "1.06 eV, 41% of their mean size (0.30 eV without RPBE)", "signs": "agree"}, "in_rev-vdW-DF2": {"bonded": "C to 1 Si and 1 Ti", "bonds_to_the_slab_Å": {"C5–Si(s)": [1.86], "C5–Ti(s)": [2.3]}, "own_bonds_Å": {"C1–H2": 1.11, "C1–H3": 1.1, "C1–H4": 1.1, "C1–C5": 1.53, "C5–C6": 1.53, "C6–H7": 1.1, "C6–H8": 1.1, "C6–H9": 1.11}, "bader_charge_e": -1.03, "bader_charges_e": {"C1": 0.03, "H2": -0.01, "H3": -0.01, "H4": -0.02, "C5": -1.02, "C6": 0.02, "H7": -0.01, "H8": -0.02, "H9": -0.01}, "work_function_eV": {"clean": 4.68, "with_it": 4.57}, "d_band_centre_of_the_bonded_atoms_when_clean_eV": 1.13, "largest_move_of_a_slab_atom_Å": 0.4, "wavenumbers_cm-1": "59 141 153 233 240 249 269 364 479 872 932 966 1005 1059 1130 1338 1357 1410 1423 1427 1438 2880 2884 2928 2932 2971 2992", "poses_and_their_eV_above_it_on_the_structures_mesh": [["C to 1 Si and 1 Ti", 0.0], ["C to 2 Si", 0.11]], "structure_Å": "C1 0.00 0.00 2.13; H2 -0.45 -0.36 3.07; H3 0.74 0.77 2.40; H4 0.55 -0.84 1.69; C5 -1.08 0.59 1.21; C6 -1.97 1.54 2.01; H7 -1.38 2.40 2.36; H8 -2.82 1.93 1.44; H9 -2.37 1.03 2.91; Ti(s) -0.44 1.29 -0.89; Si(s) -1.95 -0.68 0.16"}, "run_times": ["a search for a fragment's poses with the learned potential PET-MAD (81 atoms): 537 s on 16 vCPUs (Intel Xeon).", "relaxations with a learned potential, and not DFT (81 atoms): 16 s on one shared H100.", "rev-vdW-DF2 relaxation of a slab, 3 runs (72 to 81 atoms): 25 to 144 s each on 16 vCPUs (AMD EPYC).", "rev-vdW-DF2 single point on a slab, with a search for lower electronic states, 3 runs (72 to 81 atoms): 15 to 608 s each on 16 vCPUs (AMD EPYC, Intel Xeon).", "r²SCAN+rVV10 single point on a slab, with a search for lower electronic states, 2 runs (72 to 81 atoms): 68 to 177 s each on 16 vCPUs (AMD EPYC).", "optB88-vdW single point on a slab, with a search for lower electronic states, 2 runs (72 to 81 atoms): 23 to 107 s each on 16 vCPUs (AMD EPYC, Intel Xeon).", "RPBE single point on a slab, with a search for lower electronic states, 2 runs (72 to 81 atoms): 29 to 31 s each on 16 vCPUs (AMD EPYC).", "rev-vdW-DF2 force constants of an adsorbate by finite differences in the DFT code, 2 runs (81 atoms): 430 to 592 s each on 16 vCPUs (AMD EPYC, Intel Xeon)."]}